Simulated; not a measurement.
{"formula": "Ba2ZnUO6", "space_group": "Fm-3m", "property": "refractive index and optical absorption", "method": {"name": "r²SCAN by independent particles, moved to HSE06's gap, without excitons, local fields, phonons or spin–orbit coupling", "program": "dft", "known_error": "In our tests on 54 crystals with direct gaps over 1.2 eV, it missed the refractive index measured below the gap by 3% on average, while Abbe numbers were about a quarter too high, and absorption near the edge was often only half the measured."}, "notes": ["With an empty 5f shell, the real absorption can begin far under HSE06's gap. UO₃'s begins about 1 eV under it (Wei et al., Chem. Sci. 16, 6744, 2025), and uranyl salts absorb from 2.5 eV (Skrodzki et al., Sci. Rep. 8, 11629, 2018), though our HSE06 gives UO₂F₂ a gap of 5.0 eV. If p, d or f levels of uranium form a band edge, spin–orbit coupling mixes them, which can brighten a weak or forbidden transition, though not one that parity forbids. r²SCAN misplaces the f levels of uranium, so the transitions from or to them are unreliable.", "The onsets share the error of HSE06's gap. In our three tests on gaps that end in an empty f level, HSE06 without spin–orbit coupling lay 0 to 1.1 eV above the measured optical gap.", "The remaining notes are on the crystal's structure and ground state.", "Where empty 5f levels set the gap, that in r²SCAN can be far narrower than a hybrid functional's, and we haven't tested it against measurement.", "With spin–orbit coupling a gap in r²SCAN is usually too narrow, so it needn't be nearer the real one than the gap without."], "caution": "Some of these results are doubtful; see the notes after them.", "values": {"refractive_index_at_long_wavelengths": 2.05, "electronic_permittivity": 4.21, "refractive_index_at_589_nm": 2.1, "abbe_number": 32, "onset_of_direct_absorption_at_1_per_μm_eV": 4.53, "onset_above_band_gap_eV": 0.91, "onset_of_direct_absorption_at_10_per_μm_eV": 4.95, "direct_absorption_at_589_nm_per_μm": 0, "efficiency_of_an_ideal_solar_cell_0.5_μm_thick_by_direct_absorption_percent": 0.0}, "structure": {"cell": {"a": 8.398}, "sites": [["Ba", "8c", 0.25, 0.25, 0.25], ["Zn", "4a", 0, 0, 0], ["U", "4b", 0.5, 0.5, 0.5], ["O", "24e", 0.2523, 0, 0]], "relaxed_in": "r²SCAN", "starting_structure": "a calculated one from the Materials Project"}, "ground_state": {"method": "r²SCAN", "program": "dft", "energy_above_hull_meV_per_atom": 5, "magnetic_order": "none"}, "notes_on_the_results": {"notes": ["Every transition is moved up by 1.67 eV, which makes the least direct gap 3.63 eV, as in HSE06. That is also its band gap, to within 0.02 eV.", "The transition across r²SCAN's least direct gap, at L, is forbidden or nearly so: its Kane energy 2|p|²/m is under 0.01 eV. No transition at that point up to 3.0 eV higher has a mean Kane energy of 1 eV.", "Direct absorption that is under 1 per μm, but can still matter in a thick piece, begins at the least direct gap of 3.63 eV.", "Up to 11 eV, the mean ε₂, smoothed, has peaks of 3.1 at 5.6 eV, 5.7 at 6.9 eV, 5.2 at 7.6 eV and 5.2 at 10.2 eV.", "Spin–orbit coupling, which is left out, narrows the least direct gap by 0.34 eV, and may move the onsets by as much."]}, "run_times": {"this_property": ["HSE06 single point with band energies (10 atoms, 4×4×4 k-mesh, bands at 2 k-points): 28 s on 16 vCPUs (AMD EPYC).", "r²SCAN single point with independent-particle optics, 2 runs (10 atoms, 5×5×5 k-mesh): 7 s (1 k-point for the optics, 38 empty bands) and 94 s (54 empty bands) on 4 vCPUs (AMD EPYC).", "Together these used 14 vCPU-minutes."]}}